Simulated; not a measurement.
{"formula": "CaAg2GeBr6", "space_group": "C2/c", "property": "relaxed structure and formation energy", "method": {"name": "r²SCAN+rVV10", "program": "dft"}, "notes": ["The hull is built from a list of measured and predicted phases of these elements, in the same method. Most of those were relaxed by a learned potential and then loosely by DFT, which in a few left the potential's cell as it was.", "In our tests the cohesive energies of 22 transition metals missed by 0.4 eV per atom on average, and a compound carries its elements' errors in proportion.", "A label such as Br1 counts that element's sites, in the structure's order.", "Our list of phases has no other structure of this formula, so none was compared.", "r²SCAN+rVV10 puts Cu's and Ag's filled d levels too high, so such a compound's gap is typically 1 to 2 eV too narrow, and can close."], "caution": "Some of these results are doubtful; see the notes after them.", "values": {"formation_energy_eV_per_atom": -1.002, "energy_above_hull_meV_per_atom": 31, "cohesive_energy_eV_per_atom": 3.15, "band_gap_eV": 3.17, "gap_is_direct": false, "least_direct_gap_eV": 3.28, "density_g_per_cm3": 4.6, "volume_Å3_per_atom": 29.18, "magnetic_order": "none", "dimensions_of_bonding": 3, "is_polar": false, "nearest_neighbours_Å": {"Ag–Br": 2.61, "Ge–Br": 2.65, "Ca–Br": 2.88}, "neighbours": {"Ag": "4 Br (3 at 2.61 to 2.66 and 1 at 3.04 Å) and 1 Ag at 2.97 Å [AgBr₄, with angles of 88 to 125°]", "Ca": "6 Br (2 at 2.88, 2 at 2.91 and 2 at 2.92 Å) [CaBr₆ octahedron, angles 85 to 97°]", "Ge": "6 Br (2 at 2.65, 2 at 2.80 and 2 at 3.04 Å) [GeBr₆ octahedron, uneven bonds, angles 84 to 94°]", "Br1": "1 Ag at 2.61 Å, 1 Ge at 2.80 Å and 1 Ca at 2.88 Å", "Br2": "2 Ca at 2.91 and 2.92 Å, 1 Ag at 3.04 Å and 1 Ge at 3.04 Å", "Br3": "2 Ag at 2.63 and 2.66 Å and 1 Ge at 2.65 Å"}, "lowest_mixture_of_other_formulas": [{"formula": "AgBr", "space_group": "Fm-3m", "share_of_atoms": 0.4, "formation_energy_eV_per_atom": -0.436, "structure_is_from": "the Materials Project"}, {"formula": "GeBr2", "space_group": "P2_1/c", "share_of_atoms": 0.3, "formation_energy_eV_per_atom": -0.563, "structure_is_from": "the Materials Project"}, {"formula": "CaBr2", "space_group": "R-3m", "share_of_atoms": 0.3, "formation_energy_eV_per_atom": -2.298, "structure_is_from": "Alexandria"}], "energy_above_that_mixture_meV_per_atom": 31}, "structure": {"cell": {"a": 12.483, "b": 12.838, "c": 7.425, "beta": 101.18}, "sites": [["Ag", "8f", 0.1211, 0.0866, 0.2882], ["Ca", "4e", 0, 0.4172, 0.25], ["Ge", "4e", 0, 0.7523, 0.25], ["Br", "8f", 0.1247, 0.2601, 0.1052], ["Br", "8f", 0.1311, 0.422, 0.6193], ["Br", "8f", 0.1246, 0.101, 0.646]], "relaxed_in": "r²SCAN+rVV10", "before_relaxation": {"source": "a calculated one from the Alexandria database", "space_group": "C2/c", "cell": {"a": 13.375, "b": 12.85, "c": 7.553, "beta": 99.78}, "sites": [["Ag", "8f", 0.162, 0.0937, 0.3156], ["Ca", "4e", 0, 0.4119, 0.25], ["Ge", "4e", 0, 0.7637, 0.25], ["Br", "8f", 0.1176, 0.2561, 0.0991], ["Br", "8f", 0.1197, 0.4206, 0.614], ["Br", "8f", 0.1258, 0.0949, 0.6539]]}}, "notes_on_the_results": {"notes": ["DFT reaches this structure both by itself and after a learned potential has taken the relaxation's first steps. No distortion of lower symmetry was looked for, except any that an order of spins or orbitals brings, so the crystal may be unstable against one.", "The crystal's relaxation moved far from the starting structure.", "Through its 4 Br, Ag shares corners with 2 Ag (Ag–Br–Ag 110°), 3 Ca and 4 Ge. Through its 6 Br, Ca shares edges with 2 Ca and 3 Ge, and corners with 6 Ag. Through its 6 Br, Ge shares edges with 3 Ca, and corners with 8 Ag.", "The formation energy is relative to fcc Ag, fcc Ca, diamond Ge and solid Br₂.", "The CaBr₂ in the mixture lies 7 meV per atom below a measured form, which is in space group Pnnm (COD 4031227).", "No moments survive from a start with parallel spins.", "The band gap is indirect, from the zone-boundary point k = (0.5, 0.5, −0.5) to a point near k = (0.2, 0, 0). The least direct gap lies at a point near k = (0.61, 0, −0.23). Here k is in the reciprocal axes of the conventional cell."], "on_the_method": {"known_error": "On compounds with a large volume per atom in our tests, it missed measured formation enthalpies by 0.06 eV per atom and volumes by 1.7% on average. Its competing phases and elements may have used any of our builds. Put on one zero, their energies agreed within 0.13 meV per atom in nine of ten, but about one magnetic run in fifty ended in another state."}}, "run_times": {"relaxation_and_ground_state": ["The learned potential PET-MAD, first guess at the structure, which DFT may not use (20 atoms): 15 s on 4 vCPUs (Intel Xeon).", "r²SCAN+rVV10 single point, 3 runs (20 atoms): from 16 s (24 k-points, spin-polarised) to 23 s (75 k-points) on 16 vCPUs (Intel Xeon), summing to 61 s.", "r²SCAN+rVV10 relaxation, 3 runs (20 atoms): from 11 s (12 k-points, 2 steps) to 37 s (24 k-points, 9 steps) on 16 vCPUs (Intel Xeon), summing to 67 s.", "r²SCAN+rVV10 single point with band energies, 3 runs (20 atoms, 24 k-points): from 11 s (bands at 15 k-points) to 24 s (bands at 50 k-points) on 16 vCPUs (Intel Xeon), summing to 53 s.", "Together these used 49 vCPU-minutes."]}}